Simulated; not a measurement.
{"formula": "WMnPd6", "space_group": "P4/mmm", "property": "magnetic moments under pressure", "method": {"name": "r²SCAN, from cells of slightly less and more volume with the shape and atoms relaxed, at 0 K", "program": "dft", "known_error": "In our tests of r²SCAN on three strongly magnetic metals, the net moment's fall with pressure was within 12% of the measured one in two of them, but three times too small in YFe₂, and in 29 crystals whose d ln m/d ln V was 1 or more, another meta-GGA found no magnetic order in half, and typically differed by a factor of two in the rest."}, "notes": ["The values leave out spin–orbit coupling.", "The remaining notes are on the crystal's structure and ground state.", "r²SCAN can give a metal moments that are too large, or that the real one lacks, and can choose the wrong order."], "structure": {"cell": {"a": 3.9, "c": 7.83}, "sites": [["W", "1a", 0, 0, 0], ["Mn", "1b", 0, 0, 0.5], ["Pd", "1c", 0.5, 0.5, 0], ["Pd", "1d", 0.5, 0.5, 0.5], ["Pd", "4i", 0, 0.5, 0.2418]], "relaxed_in": "r²SCAN", "starting_structure": "a calculated one from the Alexandria database"}, "values": {"log_moment_slope_with_log_volume": 0.2, "hydrostatic_bulk_modulus_GPa": 193}, "ground_state": {"method": "r²SCAN", "program": "dft", "energy_above_hull_meV_per_atom": 16, "magnetic_order": "ferromagnetic"}, "notes_on_the_results": {"notes": ["With 2% less and more volume (steps of 0.02 in ln V), and the shape and atoms relaxed, in the same magnetic order, the pressure changes by +4.08 and −3.66 GPa, which is a bulk modulus of 193 GPa. Each 1% of volume changes a by 0.32% and c by 0.36%.", "The integral of the spin density's size, which is 0.68 μB per atom, changes by −0.38% when squeezed and by +0.40% when stretched, so d ln m/d ln V is 0.20. The net moment changes by −0.019 and +0.020 μB per formula unit."]}, "run_times": {"this_property": ["r²SCAN relaxation in a fixed cell, 5 runs (8 atoms, 810 k-points, spin-polarised): from 13 s (1 step) to 22 s (3 steps) on 16 vCPUs (AMD EPYC), summing to 90 s."]}}